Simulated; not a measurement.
{"formula": "Sc6Ge2P3Se", "space_group": "C2/m", "property": "plasma frequency and Fermi velocity", "method": {"name": "r²SCAN", "program": "The DFT code and BoltzTraP2 26.3.1", "known_error": "In our tests on 28 metals, its plasma frequencies missed the measured ones by 13% in the median and were mostly too high, most of all in the magnets Fe and FeSn, at 1.7 and 2.6 times the measured."}, "notes": ["BoltzTraP2 interpolated the bands from 1897 irreducible k-points. The sums over the Fermi surface are at 300 K, without spin–orbit coupling. The plasma frequency is Drude's, unscreened. All electrons are taken to have one mean free path λ, which isn't calculated. Correlations that make electrons heavier are left out."], "values": {"plasma_frequency_eV": 2.84, "rms_fermi_velocity_1e5_m_per_s": 4.94, "resistivity_times_mean_free_path_1e-16_ohm_m2": 31.5, "lowest_plasma_frequency_eV": 2.12, "highest_plasma_frequency_eV": 3.61, "resistivity_times_mean_free_path_along_best_axis_1e-16_ohm_m2": 18.7, "resistivity_times_mean_free_path_along_worst_axis_1e-16_ohm_m2": 56.0}, "structure": {"cell": {"a": 16.755, "b": 3.738, "c": 7.8, "beta": 103.99}, "sites": [["Sc", "4i", 0.1641, 0, 0.094], ["Sc", "4i", 0.1701, 0, 0.5771], ["Sc", "4i", 0.4995, 0, 0.7617], ["Ge", "4i", 0.3327, 0, 0.1654], ["P", "2a", 0, 0, 0], ["P", "4i", 0.3355, 0, 0.6646], ["Se", "2c", 0, 0, 0.5]], "relaxed_in": "r²SCAN", "starting_structure": "a calculated one from the Alexandria database"}, "ground_state": {"method": "r²SCAN", "program": "dft", "energy_above_hull_meV_per_atom": 70, "magnetic_order": "none"}, "notes_on_the_results": {"notes": ["The plasma frequency is 3.61 eV along b, 2.57 at 13° from the normal to the bc plane and 2.12 at 13° from c, with a root mean square of 2.84. On their own k-mesh, these sums have 0.25 states per eV and atom at the Fermi level.", "The resistivity times λ is 18.7 × 10⁻¹⁶ Ω m² along b, 41.7 at 15° from the normal to the bc plane and 56.0 at 15° from c, with a harmonic mean of 31.5."]}, "run_times": {"this_property": ["r²SCAN single point with band energies, 7 runs (12 atoms, 192 k-points): from 10 s (bands at 320 k-points) to 41 s (bands at 685 k-points) on 16 vCPUs, summing to 2.8 min.", "BoltzTraP2, band interpolation and Boltzmann transport, 4 runs (12 atoms, 6 bands): from 3 s (262 irreducible k-points) to 15 s (1,897 irreducible k-points) on 4 vCPUs (AMD EPYC), summing to 26 s.", "Together these used 46 vCPU-minutes."]}}